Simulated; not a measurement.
{"formula": "Ba3Cu2RuO9", "space_group": "P-3m1", "property": "lattice thermal conductivity", "of": {"temperature_K": 600}, "method": {"name": "the phonons' Boltzmann equation with three-phonon, four-phonon and isotope scattering but none by electrons or spins, and wave-like tunnelling between branches, on forces from r²SCAN", "program": "The DFT code, phono3py 4.13 and FourPhonon 1.3, with our own scripts for the force constants", "known_error": "In our tests near 300 K, some in PBEsol, crystals that were too anharmonic for this method or had imaginary modes came out at 0.3 to 4 times the measured value."}, "notes": ["The crystal is taken as perfectly ordered, and any mixing of its elements on one kind of site, as in a solid solution, would usually lower the conductivity, and greatly if their masses differ widely.", "An element's sites are numbered in the order in which the structure lists them.", "The supercells' electrons are smeared by 0.2 eV, which weakens any anomaly that comes from the Fermi surface.", "Wavevectors q are in the reciprocal axes of the conventional cell.", "The remaining notes are on the crystal's structure and ground state.", "Without a U, r²SCAN can turn an insulating oxide or halide with moments into a metal.", "r²SCAN can give a metal moments that are too large, or that the real one lacks, and can choose the wrong order."], "caution": "Some of these results are doubtful; see the notes after them.", "values": {"conductivity_W_per_m_K": null}, "structure": {"cell": {"a": 5.627, "c": 6.963}, "sites": [["Ba", "1a", 0, 0, 0], ["Ba", "2d", "1/3", "2/3", 0.3267], ["Cu", "2d", "1/3", "2/3", 0.847], ["Ru", "1b", 0, 0, 0.5], ["O", "3e", 0.5, 0, 0], ["O", "6i", 0.1617, 0.8383, 0.6576]], "relaxed_in": "r²SCAN", "starting_structure": "a calculated one from the Alexandria database"}, "ground_state": {"method": "r²SCAN", "program": "dft", "energy_above_hull_meV_per_atom": 77, "magnetic_order": "ferrimagnetic", "kind_of_order_is_decided_in_this_method": false}, "notes_on_the_results": {"notes": ["The conductivity isn't settled, since at 600 K the calculated widths of its phonons are on average 11.5% of their frequencies, and we trust this perturbation theory only up to 8%. The fitted force constants give no imaginary phonon.", "The solution itself came to 1.29 W/(m K), as a mean over directions. That and the figures below may be far off, and count as no values. In our tests, crystals that were too anharmonic mostly came out at 0.4 to 0.9 times their measured conductivities, but CuI at 4 times. The force constants were fitted to the forces in 84 randomly displaced supercells, without the long-range forces of Born charges, which need a gap.", "By direction, the solution came to 1.32 W/(m K) in the plane of a and b, and 1.23 along c.", "The forces are those of the ferrimagnetic state that was calculated, at 0 K. Its spins then have less symmetry than the crystal, so the fit averages the force constants over their domains, and misses the harmonic forces by 3.6%. Heat that the spins carry is left out, and so is their scattering of phonons. That scattering would lower the lattice's part, above all where the spins are disordered. In r²SCAN the crystal has no gap, or one of under 0.1 eV. Heat that electrons carry, which is most of a good metal's, is left out, and so is their scattering of phonons. In our test, InAs, InSb and black phosphorus, whose calculated gaps are under 0.1 eV, came within 13% of their measured conductivities. Cu, TiC and θ-TaN came within 15% of the lattice's part in published calculations that have that scattering, but W was 4 times as high. Al was about 2 to 3.5 times as high as published even without it. TiN, HfN, TaC and NbC, which were checked for their high values, were 4 to 9 times as high as published lattice parts.", "The heat capacity is 3.12 MJ/(m³ K). In displacements as large as classical thermal motion's, the cubic forces are 29% of the harmonic ones. The strongest bonds set that figure, which says little of a loosely held atom. Over all the modes, most of which carry little heat, the phonons' widths are on average 11.5% of their frequencies. Four-phonon collisions make 23% of the scattering of those that carry the heat.", "Half of the heat is carried by phonons below 66 cm⁻¹, and nine tenths below 339, in a spectrum that reaches 595. Half is carried by free paths of over 2.9 nm, in modes that hold 1.0% of the heat capacity. Half is carried by phonons that are faster than 2.8 km/s, and half by those that live longer than 1.1 ps. These medians follow whichever modes still carry the heat, so more scattering can raise them.", "By frequency, in steps of 50 cm⁻¹ from zero, the shares of the heat are 39, 31, 7, 6, 3, 3, 2, 3 and 2%, with 4% above 450. By branch, counted from the lowest at each wavevector, the first 6 carry 14, 32, 20, 4, 3 and 1%, and the other 39 together 27%.", "These are the 8 modes with the largest shares of the heat on this mesh of 567 wavevectors, each with its number of equivalent wavevectors, its frequency, speed and lifetime, and their joint share: branch 3 at q = (1/9, 0, 0), ×6, 44 cm⁻¹, 5.6 km/s, 3.4 ps, 6.3%; branch 2 at q = (1/9, 0, 0), ×6, 25 cm⁻¹, 3.4 km/s, 8.6 ps, 5.7%; branch 2 at q = (0, 1/9, 1/7), ×6, 36 cm⁻¹, 3.4 km/s, 7.2 ps, 4.1%; branch 2 at q = (1/9, 0, 1/7), ×6, 33 cm⁻¹, 3.5 km/s, 5.3 ps, 3.2%; branch 2 at q = (1/9, 1/9, 0), ×6, 47 cm⁻¹, 3.2 km/s, 5.6 ps, 2.5%; branch 2 at q = (1/9, 1/9, 1/7), ×12, 48 cm⁻¹, 3.2 km/s, 2.9 ps, 2.4%; branch 1 at q = (0, 1/9, 1/7), ×6, 35 cm⁻¹, 3.5 km/s, 3.9 ps, 2.4%; branch 3 at q = (1/9, 0, 1/7), ×6, 57 cm⁻¹, 5.2 km/s, 1.6 ps, 2.1%. The modes nearest Γ also stand for the longer waves that the mesh misses, so their shares, and those of the lowest frequencies, depend on the mesh. The four-phonon rates are sampled at random, so the lifetime and share of a mode that is scattered mostly that way can be far off.", "It would be 20% higher without four-phonon scattering, the same with one isotope of each element, and the same by relaxation times, which treat every collision as resisting the flow. Tunnelling between modes gives 44% of it, or 0.57 W/(m K), which is left out of the shares of the heat above. Our own correction for the longest sound waves, which phono3py's mesh samples poorly, gives 7% of the conductivity. In grains of 100 nm, whose walls scatter every phonon, it is 1.23 W/(m K), or 95% as much. That includes 0.57 W/(m K) of tunnelling, which was calculated again with the walls' scattering added to the modes' widths. Of the heat in those grains, tunnelling aside, half is carried below 70 cm⁻¹ and nine tenths below 350, and the lowest three branches carry 62%. With tunnelling, the conductivity within such a grain is 1.26 W/(m K) along a, 1.26 along b and 1.18 along c. Tunnelling isn't calculated again for the mean values without four-phonon scattering and with one isotope of each element, but is held at 0.57 W/(m K).", "By the fitted force constants, the lowest optical mode at Γ is 82 cm⁻¹, moving the atoms mostly perpendicular to c, with 37% of its kinetic energy on O (25% on O2 and 12% on O1), 28% on Ba (19% on Ba1) and 25% on Cu; and the lowest mode of the waves that double the cell, at A, is 53 cm⁻¹, moving the atoms mostly perpendicular to c, with 49% of its kinetic energy on Ba (49% on Ba2), 28% on O (28% on O2) and 22% on Ru. A mode can be low because its atoms are heavy, so these shares needn't show which atom is held most loosely.", "At 600 K its phonons are strongly damped. Heat then also shifts their frequencies, which is left out, and can change the value by a third or more.", "A separate calculation of its harmonic spectrum, by frozen waves, found no imaginary mode at its own wavevectors.", "The remaining notes are on the crystal's structure and ground state.", "The magnetic order is undecided, since the lowest states are too close to rank with confidence.", "In its magnetic order, a distortion shifts atoms by up to 0.02 Å, which is averaged out in the structure that is given.", "The ground state leaves out spin–orbit coupling, which is strong on Ru, and can change or remove the moments, and with them the order and any gap."]}, "run_times": {"this_property": ["Drawing of randomly displaced supercells: 2 s on 4 vCPUs (AMD EPYC).", "r²SCAN single point, 88 runs (spin-polarised): from 44 s (60 atoms, 3×3×3 k-mesh) to 5.8 min (75 atoms, 30 k-points) on 16 vCPUs, summing to 3.2 h.", "phono3py and FourPhonon, phonon Boltzmann transport with three-phonon scattering and randomly sampled four-phonon processes, after a fit of force constants to given forces (15 atoms, 567 three-phonon q-points): 4.1 min on 16 vCPUs (Intel Xeon).", "Together these used 53 vCPU-hours."]}}